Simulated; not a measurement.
{"formula": "Y5GaSe5", "space_group": "C2/m", "property": "Bader charges", "method": {"name": "r²SCAN+rVV10, with Bader's analysis of the density", "program": "our DFT code", "known_error": "In our tests on over 100 crystals, our DFT code's and VASP's mean charges of an element differed by 0.01 e in the median, and by about 0.3 e at most, in perchlorates, where our DFT code's match a calculation with all the electrons."}, "notes": ["Sites are numbered by element in the order of the structure's list, and are given only where an element's atoms differ by 0.05 e or more.", "A Bader charge is not an oxidation state: in a salt it's usually smaller, and in an alloy it also counts how the atoms share the space.", "Our own script averages the atoms' charges, and gives any maximum of the density on a bond between two like atoms of a non-metal or metalloid to those atoms.", "Electrons between the atoms, as in an electride, count as an atom's unless the density has a maximum there."], "structure": {"cell": {"a": 12.989, "b": 5.754, "c": 8.146, "beta": 108.41}, "sites": [["Y", "2a", 0, 0, 0], ["Y", "4i", 0.3377, 0, 0.6689], ["Y", "4i", 0.341, 0, 0.1712], ["Ga", "2b", 0, 0.5, 0], ["Se", "2d", 0, 0.5, 0.5], ["Se", "4i", 0.1705, 0, 0.837], ["Se", "4i", 0.1729, 0, 0.3345]], "relaxed_in": "r²SCAN+rVV10", "starting_structure": "a calculated one from the Alexandria database"}, "values": {"mean_charges_e": {"Y": 1.81, "Ga": -2.06, "Se": -1.4}, "charges_of_unlike_sites_e": {"Y1": 1.74, "Y2": 1.82, "Y3": 1.84, "Se1": -1.35, "Se2": -1.41, "Se3": -1.41}, "mean_basin_volumes_Å3": {"Y": 15.8, "Ga": 34.2, "Se": 35.0}}, "ground_state": {"method": "r²SCAN+rVV10", "program": "our DFT code", "energy_above_hull_meV_per_atom": 43, "magnetic_order": "none"}, "run_times": {"this_property": ["Our DFT code, r²SCAN+rVV10 single point with Bader charges (11 atoms, 288 k-points): 19 s on 16 vCPUs (AMD EPYC)."]}}